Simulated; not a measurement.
{"material": "amorphous Al₅₀Si₅₀ oxynitride with 9% N", "family": "silicate glasses and oxynitrides", "design": {"base": "Si", "second": "Al", "second_percent": 50, "third": null, "third_percent": 0, "fourth": null, "fourth_percent": 0, "nitrogen": 9}, "nominal_atomic_percent": {"Al": 18.69, "N": 5.64, "O": 56.98, "Si": 18.69}, "method": "One cell of this glass, which learned potentials quenched from the melt and DFT then relaxed. One cell's values scatter about the glass's. Springs kept the hot anions from pairing. So fast a quench leaves more disorder than a real glass has, and the composition may really crystallise or unmix. VASP then calculated the cells in r²SCAN+rVV10 at one k-point, without spin. A cell counts as relaxed if no force is over 0.15 eV/Å. A learned potential proposes how the ions follow a strain or a field, and directions in which it slides are pinned. That can leave one cell's modulus a fifth too high. The moduli are Voigt's averages, an upper bound. Neighbours are counted within 1.32 times the cation's usual distance to its three nearest anions, and their means are over the cations. The mean bond length averages each kind of bond's median. The formation energy is from the elements' crystals and molecules, whose runs had their own cutoff and k-meshes, with no correction. The electrons' responses are plain r²SCAN's. The spectrum is of independent electrons on a finer mesh, with the empty bands raised by HSE06's shift. Tauc's line is fitted where α is 30,000 to 200,000 per cm, and no gap is given where it ends well below the cells' lowest transitions. The index is at 633 nm, from ε∞ in a finite field, with that spectrum's dispersion.", "check_against_measurements": {"summary": "Against measurements on dense films and bulk glasses of oxides and oxynitrides, this method's mean error, and its root-mean-square error in a change, were: density 1% low and 5% (45 cases); Young's modulus 18% low and 21% (29 cases); index 1% high and 3% (34 cases); dielectric constant κ 3% low and 37% (76 cases); Tauc gap 13% low and 23% (31 cases, and 1 with no value). Over amorphous materials of all sorts, they were 1% high and 2% for 50 bond lengths, and 1% high and 13% for 53 coordination numbers. No formation energy or thermal conductivity was compared.", "properties": {"density": {"bar": "met", "least_change_taken_as_resolved": "12%"}, "Young's modulus": {"bar": "missed, with an error in a change of 21% (23% among films), against a bar of 11% and 64% for predicting no change", "least_change_taken_as_resolved": "26%"}, "refractive index": {"bar": "missed, with an error in a change of 4.1% among films, against a bar of 3.5% and 19% for predicting no change", "least_change_taken_as_resolved": "7%"}, "dielectric constant κ": {"bar": "missed, with an error in a change of 37% (45% among films), against a bar of 15% and 90% for predicting no change", "least_change_taken_as_resolved": "45%"}, "Tauc gap": {"bar": "missed, with an error in a change of 23%, against a bar of 9% and 39% for predicting no change", "least_change_taken_as_resolved": "26%"}, "mean bond length": {"bar": "missed, with an error in a change of 2.7% among films, against a bar of 2% and 22% for predicting no change", "least_change_taken_as_resolved": "4%"}, "mean coordination number": {"bar": "missed, with an error in a change of 13% (15% among films), against a bar of 10% and 69% for predicting no change", "least_change_taken_as_resolved": "17%"}}}, "atoms_in_the_cell": {"Al": 19, "N": 5, "O": 57, "Si": 18}, "density_g_per_cm3": 2.716, "youngs_modulus_gpa": 103.663, "mean_coordination": 4.189, "mean_bond_length_angstrom": 1.734, "formation_energy_ev_per_atom": -2.855, "static_dielectric_constant": 6.41, "refractive_index": 1.613, "tauc_gap_ev": 5.579, "bulk_modulus_gpa": 71.409, "shear_modulus_gpa": 41.2, "electronic_dielectric_constant": 2.565, "hse06_gap_between_levels_at_gamma_ev": 4.709, "failures": [], "structure_from_the_learned_potential": {"cubic_cell_side_angstrom": 10.795, "positions_angstrom": {"Al": [[6.26, 1.659, 2.675], [1.459, 10.366, 0.452], [2.381, 10.008, 6.22], [6.298, 5.457, 6.216], [1.992, 2.721, 10.23], [5.2, 5.984, 8.995], [0.975, 1.214, 4.729], [8.142, 6.343, 10.72], [0.545, 8.717, 2.336], [0.618, 6.036, 10.738], [3.679, 10.455, 9.008], [10.779, 3.339, 2.976], [3.257, 10.461, 3.141], [4.266, 5.437, 3.624], [6.321, 6.933, 2.552], [4.491, 1.613, 0.695], [0.315, 2.844, 7.524], [2.63, 7.612, 10.121], [0.737, 7.977, 7.898]], "N": [[10.685, 9.587, 0.892], [1.951, 2.928, 8.408], [8.628, 8.118, 10.347], [3.728, 6.999, 8.895], [3.539, 3.68, 3.582]], "O": [[3.083, 3.025, 0.869], [6.351, 9.526, 10.162], [1.156, 4.592, 2.492], [8.671, 10.531, 6.467], [8.063, 9.975, 1.4], [2.92, 0.494, 7.436], [0.548, 10.64, 5.989], [5.72, 2.867, 1.318], [3.618, 1.205, 2.295], [0.499, 6.988, 1.787], [1.362, 1.192, 10.727], [8.902, 0.082, 9.933], [10.254, 1.19, 7.962], [7.665, 5.731, 5.227], [9.546, 2.77, 9.826], [5.49, 1.97, 4.204], [6.011, 8.33, 1.618], [5.359, 6.626, 7.163], [9.895, 3.113, 1.519], [7.789, 1.988, 8.228], [3.948, 8.482, 5.849], [2.887, 6.476, 3.261], [5.038, 4.705, 10.214], [9.633, 3.708, 7.256], [1.369, 2.323, 6.091], [9.078, 4.062, 3.731], [7.847, 2.661, 5.68], [8.945, 8.185, 5.55], [0.319, 8.616, 4.059], [10.176, 2.019, 4.345], [2.101, 9.681, 2.087], [2.298, 8.713, 7.455], [10.467, 9.339, 8.086], [2.384, 6.259, 0.602], [0.392, 7.173, 6.423], [5.381, 7.091, 4.071], [7.482, 8.654, 7.809], [4.129, 1.051, 9.934], [9.693, 5.425, 10.688], [2.633, 9.436, 10.179], [7.973, 6.444, 2.725], [3.968, 2.654, 6.284], [6.709, 6.809, 9.561], [7.341, 4.941, 0.6], [5.338, 5.449, 2.102], [6.535, 9.128, 5.399], [5.178, 4.637, 5.076], [4.71, 9.374, 8.109], [0.854, 4.165, 10.551], [1.37, 2.116, 3.099], [6.933, 4.385, 7.468], [2.469, 0.134, 4.653], [4.665, 9.634, 3.637], [5.792, 0.358, 1.444], [10.111, 6.235, 4.267], [7.891, 1.743, 3.136], [0.952, 7.191, 9.472]], "Si": [[2.796, 2.685, 2.477], [8.62, 2.53, 4.292], [10.083, 3.792, 0.126], [8.638, 5.668, 3.984], [4.055, 7.996, 7.54], [2.703, 2.131, 7.143], [7.245, 8.387, 9.374], [10.4, 7.594, 5.099], [5.151, 8.599, 4.733], [4.544, 3.098, 4.818], [5.827, 4.47, 0.797], [8.056, 3.258, 7.193], [7.869, 9.099, 6.308], [6.519, 9.723, 0.995], [9.017, 1.432, 9.118], [10.166, 10.54, 7.105], [9.179, 9.608, 0.245], [1.797, 6.044, 2.199]]}}, "structure_relaxed_by_dft": {"cubic_cell_side_angstrom": 10.694, "positions_angstrom": {"Al": [[6.175, 1.586, 2.648], [1.465, 10.28, 0.436], [2.42, 9.875, 6.128], [6.236, 5.45, 6.141], [1.978, 2.73, 10.127], [5.168, 5.869, 8.861], [0.964, 1.168, 4.685], [8.052, 6.286, 10.576], [0.577, 8.632, 2.311], [0.609, 6.001, 10.687], [3.681, 10.372, 8.892], [10.646, 3.282, 2.975], [3.253, 10.376, 3.084], [4.214, 5.38, 3.629], [6.247, 6.837, 2.506], [4.435, 1.618, 0.661], [0.293, 2.856, 7.438], [2.65, 7.534, 10.058], [0.735, 7.898, 7.866]], "N": [[10.592, 9.516, 0.901], [1.915, 2.952, 8.327], [8.541, 8.045, 10.238], [3.703, 6.893, 8.812], [3.48, 3.639, 3.594]], "O": [[3.064, 3.045, 0.854], [6.28, 9.449, 10.022], [1.171, 4.497, 2.484], [8.597, 10.475, 6.39], [7.958, 9.843, 1.419], [2.89, 0.48, 7.363], [0.568, 10.506, 5.93], [5.681, 2.82, 1.317], [3.568, 1.215, 2.244], [0.47, 6.891, 1.772], [1.348, 1.21, 10.639], [8.79, 0.091, 9.861], [10.152, 1.203, 7.884], [7.661, 5.712, 5.255], [9.452, 2.774, 9.717], [5.406, 1.874, 4.179], [5.903, 8.188, 1.523], [5.264, 6.617, 7.021], [9.764, 3.069, 1.518], [7.656, 1.984, 8.181], [3.874, 8.488, 5.748], [2.825, 6.424, 3.327], [4.99, 4.6, 10.083], [9.495, 3.713, 7.191], [1.356, 2.3, 6.023], [8.973, 4.006, 3.724], [7.684, 2.666, 5.649], [8.908, 8.151, 5.419], [0.437, 8.514, 4.039], [10.053, 1.973, 4.362], [2.129, 9.561, 2.035], [2.288, 8.605, 7.394], [10.364, 9.258, 8.046], [2.407, 6.214, 0.653], [0.379, 7.064, 6.411], [5.331, 7.015, 4.041], [7.453, 8.543, 7.683], [4.102, 1.099, 9.78], [9.589, 5.391, 10.585], [2.652, 9.36, 10.075], [7.902, 6.391, 2.729], [3.969, 2.643, 6.278], [6.655, 6.722, 9.409], [7.262, 4.911, 0.611], [5.245, 5.375, 2.083], [6.487, 9.066, 5.307], [5.184, 4.572, 5.013], [4.702, 9.277, 8.003], [0.851, 4.152, 10.49], [1.32, 2.056, 3.059], [6.79, 4.398, 7.456], [2.483, 0.138, 4.594], [4.682, 9.561, 3.522], [5.702, 0.335, 1.392], [10.078, 6.15, 4.217], [7.802, 1.673, 3.123], [0.961, 7.146, 9.435]], "Si": [[2.73, 2.692, 2.452], [8.499, 2.477, 4.289], [9.978, 3.769, 0.14], [8.582, 5.618, 3.975], [4.014, 7.899, 7.464], [2.677, 2.123, 7.093], [7.178, 8.31, 9.242], [10.363, 7.511, 5.054], [5.104, 8.542, 4.656], [4.51, 3.042, 4.792], [5.753, 4.408, 0.787], [7.917, 3.264, 7.16], [7.823, 9.037, 6.198], [6.425, 9.603, 0.961], [8.909, 1.431, 9.037], [10.09, 10.447, 7.043], [9.09, 9.515, 0.26], [1.788, 5.973, 2.219]]}}, "run_times": ["melt and quench on the learned potential PET-MAD-S 1.6 (with VASP's single points, to correct its pressure), 6 runs (99 to 104 atoms): 5,525 to 5,750 s each on 4 vCPUs (AMD EPYC).", "r²SCAN+rVV10 relaxation in VASP, 6 runs (99 to 104 atoms): 172 to 559 s each on 16 vCPUs (AMD EPYC, Intel Xeon).", "r²SCAN response to a field in VASP, 4 runs (99 atoms): 807 to 1,143 s each on 16 vCPUs (AMD EPYC, Intel Xeon).", "r²SCAN+rVV10 force constants in VASP, 4 runs (99 atoms): 374 to 587 s each on 16 vCPUs (AMD EPYC, Intel Xeon).", "r²SCAN+rVV10 elastic constants in VASP, 5 runs (99 to 104 atoms): 671 to 891 s each on 16 vCPUs (AMD EPYC).", "HSE06 levels in VASP, 4 runs (99 atoms): 100 to 137 s each on 16 vCPUs (AMD EPYC, Intel Xeon).", "r²SCAN optical spectrum in VASP, 4 runs (99 atoms): 288 to 510 s each on 16 vCPUs (AMD EPYC, Intel Xeon).", "r²SCAN+rVV10 elastic constants in VASP, with no result: 556 s on 16 vCPUs (Intel Xeon).", "r²SCAN response to a field in VASP (again, by damped steps, as the Born charges had missed their sum rule) (99 atoms): 2,735 s on 16 vCPUs (AMD EPYC)."]}